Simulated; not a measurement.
{"formula": "V2Ru3Ga", "space_group": "P4/mmm", "property": "magnetic ordering temperature, exchange couplings and magnons", "method": {"name": "r²SCAN linear response, with a classical Monte Carlo", "program": "The DFT code and UppASD 6.0.2"}, "notes": ["The spins are turned slightly, with all the electrons free to relax, and the energy is mapped on E = −Σ J e·e over pairs of unit vectors, so a positive J favours parallel spins.", "The model leaves out anisotropy, which can hold a collinear order against a small gain.", "The Curie–Weiss temperature is much rougher than an ordering temperature, and can have the wrong sign where couplings compete.", "A coupling's neighbours are the number of such pairs that an atom of its first site has, on average."], "caution": "Some of these results are doubtful; see the notes after them.", "values": {"curie_temperature_K": null, "mean_field_temperature_K": 115, "curie_weiss_temperature_K": 115, "model_keeps_the_order": false, "magnon_bandwidth_meV": null, "mean_spins_with_what_they_induce_μB": {"V": 0.36}, "chief_couplings": [{"pair": "V–V", "distance_Å": 2.99, "neighbours": 4, "J_meV": 6.21}, {"pair": "V–V", "distance_Å": 3.03, "neighbours": 1, "J_meV": 3.34}, {"pair": "V–V", "distance_Å": 4.26, "neighbours": 4, "J_meV": -0.43}, {"pair": "V–V", "distance_Å": 5.21, "neighbours": 4, "J_meV": -1.0}, {"pair": "V–V", "distance_Å": 5.98, "neighbours": 4, "J_meV": 0.53}, {"pair": "V–V", "distance_Å": 6.71, "neighbours": 4, "J_meV": -0.56}, {"pair": "V–V", "distance_Å": 8.46, "neighbours": 4, "J_meV": 0.55}, {"pair": "V–V", "distance_Å": 8.98, "neighbours": 4, "J_meV": 0.32}, {"pair": "V–V", "distance_Å": 8.98, "neighbours": 4, "J_meV": 0.22}, {"pair": "V–V", "distance_Å": 8.98, "neighbours": 2, "J_meV": -0.07}]}, "structure": {"cell": {"a": 2.992, "c": 8.963}, "sites": [["V", "2g", 0, 0, 0.1693], ["Ru", "1c", 0.5, 0.5, 0], ["Ru", "2h", 0.5, 0.5, 0.3283], ["Ga", "1b", 0, 0, 0.5]], "relaxed_in": "r²SCAN", "starting_structure": "a calculated one from the Alexandria database"}, "ground_state": {"method": "r²SCAN", "program": "dft", "energy_above_hull_meV_per_atom": 43, "magnetic_order": "ferromagnetic", "kind_of_order_is_decided_in_this_method": false}, "notes_on_the_results": {"notes": ["In this calculation it is a metal.", "All of one atom's couplings add up to: V +29.6 meV. The model fades them out between 12 and 24 Å, and each sum is of the faded ones, though the chief couplings are given whole.", "Cooled in UppASD, the model ends in a spiral or canted state, 0.02 meV per spin below this order. That gain is 0.1% of the cooled state's energy. In that state the V–V pairs at 9.46 Å that are parallel in this order have a mean cosine of +0.71, and the V–V pairs at 12.69 Å that are parallel in this order have a mean cosine of +0.69.", "In a classical Monte Carlo (UppASD) the cooled state orders at 74 K, against 115 K in mean field. Since that state isn't the collinear order that was calculated, only the mean-field figure, which is nearly the same for both, is given as a value. In one direction its order has next to no stiffness, since its layers or chains are hardly coupled or since couplings cancel, and a lone layer or chain of such spins never quite orders. So the Monte Carlo's figure is only an estimate: the temperature at which the order spreads across the finite sample that was simulated, or across one of its layers. Whether and where the real crystal orders would depend on its anisotropy and on quantum fluctuations, which are left out.", "The response is on a k-mesh of 1,152 points, with a smearing of 0.1 eV.", "A metal's distant couplings converge slowly. In our test on 142 metals of up to 16 atoms, by the force theorem, a k-mesh 1.5 times as fine, with the couplings faded out by 36 Å, changed the mean-field temperature by a median 1%. It changed those stiffnesses and magnon speeds that we would give as values by a median 3%, and one in ten by over 14%, and it reversed the order's stability against small turns in 9 of the metals.", "The remaining notes are on the crystal's structure and ground state.", "The magnetic order is undecided, since the lowest states are too close to rank with confidence. DFT often gives a metal weak moments that the real one lacks, so this one's may not be real."]}, "run_times": {"this_property": ["r²SCAN single point (6 atoms, 243 k-points, spin-polarised, light settings): 7 s on 4 vCPUs (AMD EPYC).", "r²SCAN single point with exchange couplings (6 atoms, 1,152 k-points, spin-polarised): 5.4 min on 8 vCPUs (Intel Xeon).", "UppASD, classical Heisenberg Monte Carlo temperature scan with the model's ground state and spin waves (2 spins and 1,418 couplings per cell, supercells of some thousands of spins): 8.2 min on 4 vCPUs (AMD EPYC).", "Together these used 76 vCPU-minutes."]}}